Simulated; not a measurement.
{"material": "amorphous SiO₂/largely crystalline HfO₂ with an oxide layer of 75% W and 25% Mo", "family": "dipole layers between amorphous silica and largely crystalline hafnia", "design": {"dopant": "W", "codopant": "Mo", "share": 25}, "added_cations_1e14_per_cm2": {"Mo": 1.81, "W": 5.44}, "method": "Learned potentials made this structure. NEP89 quenched the two films, and PET-MAD relaxed them, and then, with every mass set to 25 u, melted the middle of the stack at 5000 K, held it at 3200 K for 4.5 ps, cooled it to 1400 K in 9 ps and then to 100 K, and relaxed it. r²SCAN at 500 eV (PAW, Γ point, dipole correction) then relaxed it for up to 12 steps, towards 0.12 eV/Å. Atoms tagged 0 stayed where the potentials put them, and those tagged 2 moved as one body. The undoped stacks' and crystalline oxides' values were calculated beforehand in the DFT code, with the same PAW files. A threshold shift is the vacuum step of a blank, which is the same stack with a layer of HfO₂, less this stack's.", "check_against_measurements": "This method missed its check: for six elements, differences between mean shifts were 0.32 V off, where 0.25 was allowed and predicting no change gives 0.44. That supports a large change's direction, and not its size. The other quantities are unchecked. No measured shift was compared for Mo. No measured shift was compared for W.", "limits": "There is no silicon channel, gate metal or fixed charge, and the layer was put at the interface by hand. The potentials have no explicit long-range electrostatics. PET-MAD's energies favour large dipoles more than r²SCAN's do, so it probably exaggerates differences between layers. The slab's free faces can set its gap. The melt's height is fixed by an assumed volume for each oxide, which the added thickness mostly repeats.", "note": "This is one small glass. Its step scatters from glass to glass by 0.6 to 1.2 V, depending on the layer, so only the mean of many is a prediction. A state's shares are as the DFT code divides it among the atoms, and another division would give other shares.", "zero_of_the_shifts": "The blank only adds HfO₂ to HfO₂, which should shift nothing, yet its vacuum step lies 0.26 ± 0.05 V from that of the stack with no layer, for an unknown cause. So the zero of these shifts is unsure by about that much, and those from the blank were mostly more negative than the measured ones. This layer's mean shift is negative from the blank and positive from the stack with no layer, so the calculation doesn't show which way it moves a threshold.", "threshold_shift_of_all_cells_V": {"mean": -0.197, "standard_error": 0.074, "cells": 125, "mean_from_the_stack_with_no_layer": 0.069}, "r2SCAN": {"vacuum_step_hafnia_less_silica_eV": -1.469, "slab_gap_eV": 1.946, "highest_filled_state_shares": {"O": 0.95, "Si": 0.0, "Hf": 0.05, "W": 0.0, "Mo": 0.0}, "lowest_empty_state_shares": {"O": 0.39, "Si": 0.01, "Hf": 0.02, "W": 0.06, "Mo": 0.53}, "threshold_shift_V": 0.553, "largest_force_left_eV_per_angstrom": 0.064, "dopants": {"Mo": {"effective_coordination_number": 4.79, "oxygen_bond_angstrom": 1.846, "share_of_its_oxygens_on_Si": 0.1, "share_of_its_oxygens_on_Hf": 0.5}, "W": {"effective_coordination_number": 4.55, "oxygen_bond_angstrom": 1.837, "share_of_its_oxygens_on_Si": 0.19, "share_of_its_oxygens_on_Hf": 0.52}}, "Si_O_Si_bridges": 43, "oxygens_on_one_Si": 10, "O_O_bonds": 0}, "structure_from_the_learned_potentials": {"cell_angstrom": [10.5, 10.5, 31.0], "elements": "O O O O O O O O O O Si O O Si O Si O Si Si Si O O Si O Si Si O O O O O O O O O Si Si Si Si O O O O Si Si Si Si O O O O O O Si O Si Si Si O Si Si O O O Si O O O O O O O O O Hf O O Hf O O O O Hf Hf O Hf Hf O O O O O O O Hf Hf Hf O O O Hf O O O O Hf O O O O O Hf Hf O O O O Hf O O O Hf Hf O O Hf Hf O O O Hf O Hf O O Hf Hf O Hf O Hf O O O O O W O W O O O Mo O O O O O Mo O O O O O O O O O O W W W W O O O", "tags": "11111101011001100110110011000111111010000000110010101101010001010100000021221212222211112112111112211221111222121222221121212211222221111121221111111111111111111111111111111111", "positions_angstrom": [[3.035, 5.473, 13.106], [9.984, 8.316, 13.1], [9.36, 9.677, 10.892], [1.204, 0.417, 10.121], [9.726, 4.603, 11.244], [0.819, 4.436, 18.16], [4.453, 9.65, 6.863], [8.24, 7.624, 16.05], [8.537, 1.467, 6.414], [9.015, 7.028, 10.781], [4.355, 5.441, 12.14], [7.376, 3.233, 5.101], [0.946, 4.693, 7.103], [3.817, 2.504, 12.242], [5.789, 0.105, 10.673], [6.876, 3.673, 9.025], [5.668, 2.308, 6.626], [5.759, 0.204, 12.287], [1.577, 1.994, 10.343], [7.638, 4.477, 6.142], [7.499, 4.784, 10.033], [6.974, 2.126, 9.522], [7.037, 1.801, 5.886], [3.736, 7.984, 8.922], [10.226, 3.522, 12.375], [10.303, 10.226, 9.663], [4.227, 7.091, 6.515], [0.634, 2.072, 6.695], [2.06, 8.692, 6.996], [8.416, 0.616, 20.272], [4.736, 3.858, 12.061], [4.069, 5.966, 10.619], [7.212, 0.681, 12.795], [0.545, 2.465, 11.469], [1.456, 2.739, 15.659], [10.15, 5.696, 7.127], [9.042, 8.308, 11.773], [1.544, 3.213, 7.432], [5.978, 0.838, 9.274], [6.539, 0.26, 5.51], [0.088, 8.867, 8.829], [5.784, 6.479, 8.492], [7.687, 3.846, 7.64], [4.573, 2.698, 7.752], [6.022, 7.91, 12.217], [4.827, 7.044, 9.666], [0.469, 8.68, 7.247], [9.09, 5.178, 6.002], [5.825, 7.871, 10.615], [5.279, 3.87, 8.667], [5.284, 9.234, 12.801], [10.352, 9.984, 6.471], [3.105, 2.113, 10.853], [8.183, 1.471, 13.812], [9.738, 0.863, 8.601], [0.883, 5.601, 17.041], [5.798, 6.813, 6.884], [8.97, 5.53, 10.159], [4.536, 1.378, 8.708], [9.944, 0.983, 7.001], [3.575, 8.362, 7.333], [7.579, 8.233, 12.52], [6.461, 5.6, 6.056], [8.138, 1.919, 17.439], [6.073, 9.755, 6.726], [4.715, 1.3, 12.787], [9.519, 5.755, 8.62], [6.605, 8.215, 6.574], [3.15, 3.108, 7.092], [6.627, 10.364, 8.142], [1.504, 2.949, 9.02], [10.481, 7.232, 6.73], [4.656, 1.38, 24.081], [4.371, 0.884, 20.291], [1.154, 8.101, 25.471], [1.151, 9.355, 23.888], [10.05, 8.337, 21.74], [6.403, 5.516, 24.37], [4.683, 3.945, 20.311], [1.156, 6.629, 24.083], [6.402, 4.142, 25.841], [8.15, 9.357, 23.888], [9.903, 5.518, 24.371], [4.656, 2.849, 25.472], [4.938, 9.08, 20.996], [1.122, 1.9, 21.801], [10.156, 4.403, 20.135], [9.948, 3.087, 21.928], [8.153, 6.632, 24.081], [4.049, 8.016, 17.336], [2.871, 0.673, 22.287], [1.157, 4.104, 23.891], [6.52, 3.47, 22.006], [3.654, 5.208, 18.066], [1.36, 7.069, 21.56], [1.219, 8.953, 17.962], [2.996, 9.864, 20.643], [2.905, 1.702, 25.898], [2.903, 4.143, 25.849], [3.054, 9.96, 18.4], [8.14, 2.111, 21.795], [9.899, 1.703, 25.898], [2.906, 6.953, 25.899], [6.37, 6.707, 22.438], [9.953, 9.218, 18.999], [8.154, 7.079, 21.738], [6.428, 0.712, 22.288], [6.403, 9.393, 25.846], [8.154, 1.385, 24.072], [4.654, 6.632, 24.079], [2.815, 3.058, 21.531], [9.901, 0.267, 24.372], [2.646, 3.966, 19.611], [6.402, 6.951, 25.898], [9.904, 6.953, 25.897], [4.66, 9.356, 23.886], [4.651, 4.104, 23.89], [2.903, 0.267, 24.371], [0.441, 8.978, 16.068], [9.789, 0.561, 22.274], [1.153, 1.38, 24.088], [4.495, 7.424, 22.092], [4.655, 8.101, 25.47], [7.828, 8.81, 20.765], [2.904, 9.394, 25.84], [8.154, 2.851, 25.467], [4.691, 2.216, 21.758], [8.394, 3.393, 20.051], [8.154, 4.109, 23.885], [6.408, 1.7, 25.895], [8.153, 8.102, 25.472], [9.902, 4.145, 25.842], [6.406, 0.264, 24.37], [7.172, 5.629, 20.384], [3.022, 6.015, 22.282], [9.449, 8.92, 14.911], [6.318, 10.404, 20.343], [6.442, 1.992, 20.208], [1.154, 2.853, 25.475], [5.94, 9.791, 18.426], [2.904, 5.515, 24.375], [9.899, 9.394, 25.843], [9.8, 5.834, 21.777], [2.961, 2.536, 18.152], [9.012, 2.629, 13.055], [7.198, 2.226, 14.937], [4.708, 10.093, 17.125], [3.258, 0.518, 16.072], [2.421, 4.242, 14.4], [1.452, 5.46, 20.352], [0.781, 0.665, 17.552], [1.853, 5.365, 15.775], [6.832, 2.627, 16.703], [0.93, 2.84, 19.979], [6.383, 6.467, 17.704], [6.33, 3.788, 18.244], [2.627, 2.709, 13.292], [5.456, 9.436, 15.752], [6.547, 3.986, 20.059], [9.93, 5.666, 16.243], [0.953, 0.187, 20.542], [1.754, 8.244, 19.928], [1.229, 7.014, 17.685], [8.933, 5.806, 18.6], [4.616, 6.824, 20.012], [7.516, 4.559, 16.217], [5.503, 1.411, 17.0], [5.465, 6.478, 12.779], [2.749, 8.471, 22.134], [8.27, 6.018, 16.951], [4.683, 6.633, 18.255], [9.699, 9.826, 20.67], [2.078, 1.637, 16.882], [8.999, 0.319, 14.613], [3.947, 3.899, 15.159], [0.584, 4.241, 13.519]]}, "structure_after_r2SCAN": {"cell_angstrom": [10.5, 10.5, 31.0], "elements": "O O O O O O O O O O Si O O Si O Si O Si Si Si O O Si O Si Si O O O O O O O O O Si Si Si Si O O O O Si Si Si Si O O O O O O Si O Si Si Si O Si Si O O O Si O O O O O O O O O Hf O O Hf O O O O Hf Hf O Hf Hf O O O O O O O Hf Hf Hf O O O Hf O O O O Hf O O O O O Hf Hf O O O O Hf O O O Hf Hf O O Hf Hf O O O Hf O Hf O O Hf Hf O Hf O Hf O O O O O W O W O O O Mo O O O O O Mo O O O O O O O O O O W W W W O O O", "tags": "11111101011001100110110011000111111010000000110010101101010001010100000021221212222211112112111112211221111222121222221121212211222221111121221111111111111111111111111111111111", "positions_angstrom": [[3.081, 5.686, 13.056], [10.033, 8.452, 12.988], [9.32, 9.743, 10.827], [1.211, 0.455, 10.144], [9.813, 4.694, 11.12], [0.59, 4.994, 17.938], [4.453, 9.65, 6.863], [8.093, 8.139, 15.828], [8.537, 1.467, 6.414], [8.933, 7.077, 10.76], [4.431, 5.544, 12.147], [7.376, 3.233, 5.101], [0.946, 4.693, 7.103], [3.796, 2.637, 12.299], [5.73, 0.145, 10.68], [6.876, 3.673, 9.025], [5.668, 2.308, 6.626], [5.704, 0.319, 12.282], [1.579, 2.038, 10.366], [7.638, 4.477, 6.142], [7.49, 4.79, 10.038], [6.978, 2.125, 9.52], [7.037, 1.801, 5.886], [3.736, 7.984, 8.922], [10.244, 3.666, 12.295], [10.326, 10.248, 9.645], [4.227, 7.091, 6.515], [0.634, 2.072, 6.695], [2.06, 8.692, 6.996], [8.182, 1.24, 19.977], [4.778, 3.953, 12.133], [4.141, 6.004, 10.621], [7.14, 0.921, 12.7], [0.547, 2.512, 11.499], [1.279, 3.206, 15.613], [10.15, 5.696, 7.127], [9.042, 8.382, 11.706], [1.544, 3.213, 7.432], [5.978, 0.838, 9.274], [6.539, 0.26, 5.51], [0.088, 8.867, 8.829], [5.784, 6.479, 8.492], [7.687, 3.846, 7.64], [4.573, 2.698, 7.752], [6.054, 8.025, 12.198], [4.86, 7.09, 9.661], [0.469, 8.68, 7.247], [9.09, 5.178, 6.002], [5.844, 7.954, 10.599], [5.279, 3.87, 8.667], [5.312, 9.329, 12.814], [10.352, 9.984, 6.471], [3.09, 2.236, 10.906], [8.081, 1.774, 13.692], [9.738, 0.863, 8.601], [0.659, 6.114, 16.778], [5.798, 6.813, 6.884], [8.938, 5.583, 10.124], [4.536, 1.378, 8.708], [9.944, 0.983, 7.001], [3.575, 8.362, 7.333], [7.606, 8.379, 12.507], [6.461, 5.6, 6.056], [7.978, 2.557, 17.25], [6.073, 9.755, 6.726], [4.625, 1.368, 12.818], [9.519, 5.755, 8.62], [6.605, 8.215, 6.574], [3.15, 3.108, 7.092], [6.627, 10.364, 8.142], [1.504, 2.949, 9.02], [10.481, 7.232, 6.73], [4.408, 2.106, 23.814], [4.154, 1.519, 20.066], [0.906, 8.827, 25.203], [0.903, 10.081, 23.62], [9.818, 8.991, 21.479], [6.155, 6.242, 24.103], [4.451, 4.601, 20.05], [0.908, 7.355, 23.816], [6.154, 4.868, 25.573], [7.902, 10.083, 23.62], [9.656, 6.244, 24.103], [4.408, 3.575, 25.205], [4.705, 9.716, 20.744], [0.879, 2.54, 21.547], [9.911, 5.035, 19.898], [9.707, 3.751, 21.701], [7.905, 7.358, 23.813], [3.728, 8.64, 17.096], [2.614, 1.323, 22.026], [0.909, 4.83, 23.623], [6.295, 4.092, 21.743], [3.406, 5.825, 17.819], [1.12, 7.699, 21.308], [1.059, 9.474, 17.727], [2.771, 10.505, 20.41], [2.658, 2.428, 25.631], [2.655, 4.869, 25.582], [2.824, 10.649, 18.155], [7.915, 2.75, 21.517], [9.651, 2.429, 25.63], [2.658, 7.679, 25.631], [6.121, 7.323, 22.156], [9.764, 9.78, 18.756], [7.902, 7.714, 21.461], [6.196, 1.368, 22.021], [6.155, 10.119, 25.579], [7.906, 2.111, 23.805], [4.406, 7.358, 23.812], [2.581, 3.702, 21.287], [9.653, 0.993, 24.104], [2.4, 4.589, 19.369], [6.154, 7.677, 25.63], [9.656, 7.679, 25.629], [4.412, 10.082, 23.618], [4.403, 4.83, 23.622], [2.655, 0.993, 24.103], [0.413, 9.46, 15.801], [9.537, 1.216, 21.998], [0.905, 2.106, 23.82], [4.26, 8.056, 21.801], [4.407, 8.827, 25.203], [7.591, 9.445, 20.51], [2.656, 10.12, 25.572], [7.906, 3.577, 25.199], [4.472, 2.883, 21.495], [8.164, 4.006, 19.798], [7.906, 4.835, 23.617], [6.16, 2.426, 25.628], [7.905, 8.828, 25.204], [9.654, 4.871, 25.575], [6.158, 0.99, 24.103], [6.974, 6.256, 20.125], [2.789, 6.658, 22.004], [9.418, 9.268, 14.688], [6.083, 11.048, 20.094], [6.193, 2.633, 19.919], [0.906, 3.579, 25.208], [5.709, 10.333, 18.202], [2.657, 6.241, 24.108], [9.651, 10.12, 25.576], [9.564, 6.498, 21.525], [2.738, 3.047, 18.05], [8.951, 2.901, 12.955], [7.08, 2.604, 14.745], [4.524, 10.649, 16.868], [3.104, 1.05, 15.822], [2.351, 4.558, 14.364], [1.202, 6.09, 20.106], [0.543, 1.143, 17.349], [1.68, 5.837, 15.557], [6.666, 3.179, 16.45], [0.679, 3.466, 19.757], [6.134, 7.042, 17.37], [6.133, 4.38, 17.99], [2.651, 2.959, 13.362], [5.306, 9.965, 15.532], [6.311, 4.611, 19.787], [9.701, 6.095, 15.967], [0.716, 0.812, 20.292], [1.585, 8.836, 19.668], [0.941, 7.532, 17.438], [8.683, 6.35, 18.31], [4.433, 7.465, 19.712], [7.25, 5.062, 15.892], [5.341, 1.967, 16.787], [5.547, 6.578, 12.773], [2.51, 9.11, 21.892], [8.046, 6.511, 16.661], [4.449, 7.241, 17.962], [9.468, 10.457, 20.388], [1.922, 2.07, 16.789], [8.917, 0.655, 14.499], [3.81, 4.254, 15.268], [0.586, 4.466, 13.397]]}, "run_times": ["melt and quench of 2 cells with the learned potential PET-MAD, 64 runs (176 atoms): 2,081 to 5,469 s each on 4 vCPUs (AMD EPYC, Intel Xeon).", "r²SCAN relaxation, 127 runs (176 atoms): 154 to 815 s each on 16 vCPUs (AMD EPYC, Intel Xeon).", "HSE06 single point, 4 runs (176 atoms): 682 to 804 s each on 16 vCPUs (AMD EPYC, Intel Xeon)."]}